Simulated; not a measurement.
{"formula": "C17H16N2", "space_group": "I4_1", "property": "spin–orbit splittings at the band edges", "method": {"name": "r²SCAN with spin–orbit coupling", "program": "dft", "known_error": "In our tests on 11 semiconductors with no atom heavier than tellurium, r²SCAN's split-off energies were typically 5% under the measured ones (in Carrier and Wei, arXiv:cond-mat/0403409), while its gaps are usually too narrow, and its spin splittings have had only one test against measurement (Sakano et al., arXiv:1205.3005)."}, "notes": ["The bands, and so the gap, were made self-consistent with spin–orbit coupling, with no atom moved.", "Coordinates of k are in the reciprocal axes of the conventional cell.", "The remaining notes are on the crystal's structure and ground state.", "In a crystal of molecules, the gap in r²SCAN+rVV10 was typically 35 to 45% narrower than by G₀W₀ in our tests."], "values": {"r²SCAN_gap_without_the_coupling_eV": 3.42, "r²SCAN_gap_with_the_coupling_eV": 3.42, "valence_top_at": "zone-boundary point k = (0, 0, 1)", "conduction_bottom_at": "zone-boundary point k = (0, 0, 1)", "valence_spin_splitting_meV": 0, "valence_spin_splitting_coefficient_α_eV_Å": "under 0.05", "conduction_spin_splitting_meV": 0, "conduction_spin_splitting_coefficient_α_eV_Å": "under 0.05"}, "structure": {"cell": {"a": 10.194, "c": 13.411}, "sites": [["C", "4a", 0, 0, 0], ["C", "8b", 0.0052, 0.6595, 0.4913], ["C", "8b", 0.0054, 0.1712, 0.6536], ["C", "8b", 0.0059, 0.5731, 0.404], ["C", "8b", 0.0119, 0.1235, 0.936], ["C", "8b", 0.08, 0.8547, 0.575], ["C", "8b", 0.0807, 0.366, 0.5703], ["C", "8b", 0.0853, 0.7707, 0.4938], ["C", "8b", 0.0863, 0.2808, 0.651], ["H", "8b", 0.009, 0.1056, 0.7171], ["H", "8b", 0.0195, 0.21, 0.9837], ["H", "8b", 0.075, 0.8665, 0.8893], ["H", "8b", 0.0503, 0.1462, 0.3173], ["H", "8b", 0.0997, 0.1181, 0.8896], ["H", "8b", 0.0585, 0.6412, 0.8264], ["H", "8b", 0.151, 0.7903, 0.432], ["H", "8b", 0.1539, 0.3007, 0.7117], ["N", "8b", 0.0109, 0.6154, 0.3137]], "relaxed_in": "r²SCAN+rVV10", "starting_structure": "a measured one from the Crystallography Open Database"}, "ground_state": {"method": "r²SCAN+rVV10", "program": "dft", "energy_above_hull_meV_per_atom": 173, "magnetic_order": "none"}, "notes_on_the_results": {"notes": ["Without the coupling, neither edge is a threefold level that lies clear of the other bands, so no split-off energy is given.", "Spins at the valence edge: the band's two branches lie within 1 meV of each other. Near the zone-boundary point k = (0, 0, 1) they have no splitting that is linear in k, or one with a coefficient under 0.05 eV Å.", "Spins at the conduction edge: the band's two branches lie within 1 meV of each other. Near the zone-boundary point k = (0, 0, 1) they have no splitting that is linear in k, or one with a coefficient under 0.05 eV Å.", "The remaining notes are on the crystal's structure and ground state.", "Its volume ends 11% smaller than in the measured structure from which it began. The calculation leaves out thermal and zero-point expansion."]}, "run_times": {"this_property": ["r²SCAN single point, 2 runs (70 atoms): 9 s (16 k-points) and 19 s (4×4×4 k-mesh) on 16 vCPUs (Intel Xeon).", "r²SCAN single point with band energies, 2 runs (70 atoms, 16 k-points): 26 s (bands at 25 k-points) and 29 s (bands at 39 k-points) on 16 vCPUs (Intel Xeon).", "r²SCAN+SOC single point with band energies (70 atoms, 16 k-points, with a search for the band edges over many further k-points): 1.9 min on 16 vCPUs (Intel Xeon).", "Together these used 53 vCPU-minutes."]}}